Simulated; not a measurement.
{"formula": "GdAg2Zn3", "space_group": "P6/mmm", "property": "electric field gradients and quadrupole couplings", "method": {"name": "r²SCAN", "program": "dft", "known_error": "In our tests on 74 crystals, none a known magnet or with a U, 83 quadrupole couplings lay typically 10% from the measured ones, but small ones can be far off, and in four salts with nearly degenerate d orbitals Fe's Mössbauer splittings were mostly 1.6 to 3 times too large."}, "notes": ["The gradients are for atoms at rest. Vzz is the tensor's principal value of largest size. A coupling is the size of eQVzz/h, for the isotope's tabulated quadrupole moment Q (Stone, IAEA, INDC(NDS)-0833, 2021).", "Spin–orbit coupling is left out, which can move the gradients at and beside Gd. In our tests it moved some heavy elements' by next to nothing, and Bi's in Bi₂Se₃ by over half.", "The gradient at Gd is less sure than the known error says: in our tests on three metals, Gd's was 0.4 to 1.6 times the measured one.", "The gradients are those of the magnetic state, whose order, uneven filling of the orbitals or slight distortion can give a site a gradient or an asymmetry that the structure's symmetry forbids. Where it makes a site's atoms differ, the largest is given. An NQR line leaves out the hyperfine field of that order, which would split it.", "The remaining notes are on the crystal's structure and ground state.", "r²SCAN can choose the wrong magnetic order in a metal."], "caution": "Some of these results are doubtful; see the notes after them.", "values": {"sites": {"Gd": {"Vzz_1e21_V_per_m2": 7.71, "asymmetry": 0.0, "isotope": "155Gd", "quadrupole_coupling_size_MHz": 237, "highest_NQR_line_MHz": 118}, "Ag": {"Vzz_1e21_V_per_m2": -6.12, "asymmetry": 0.0}, "Zn": {"Vzz_1e21_V_per_m2": -3.08, "asymmetry": 0.59, "Vzz_axis": "along c", "isotope": "67Zn", "quadrupole_coupling_size_MHz": 9.09, "highest_NQR_line_MHz": 2.57}}}, "structure": {"cell": {"a": 5.319, "c": 4.438}, "sites": [["Gd", "1a", 0, 0, 0], ["Ag", "2c", "1/3", "2/3", 0], ["Zn", "3g", 0.5, 0, 0.5]], "relaxed_in": "r²SCAN", "starting_structure": "a calculated one from the Alexandria database"}, "ground_state": {"method": "r²SCAN", "program": "dft", "energy_above_hull_meV_per_atom": 9, "magnetic_order": "antiferromagnetic", "kind_of_order_is_decided_in_this_method": false}, "notes_on_the_results": {"notes": ["At Gd and Ag, a coarser mesh of k-points may change the gradient by up to a quarter, or by 0.04 × 10²¹ V/m² where it is small.", "The remaining notes are on the crystal's structure and ground state.", "The magnetic order is undecided, since the lowest states are too close to rank with confidence."]}, "run_times": {"this_property": ["r²SCAN single point with electric field gradients, 2 runs (12 atoms, spin-polarised): 16 s (600 k-points) and 42 s (1,008 k-points) on 16 vCPUs (Intel Xeon)."]}}